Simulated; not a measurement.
{"formula": "LuNi4Au", "space_group": "F-43m", "property": "electron–phonon coupling and superconductivity", "method": {"name": "An attempt at harmonic phonons and their coupling to the electrons by linear response in r²SCAN, without spin–orbit coupling, and then at the isotropic Eliashberg equations, with an assumed μ* of 0.13, the conventional value (arXiv:cond-mat/9604124), which we take at the phonons' root mean square energy", "program": "dft", "known_error": "In our tests on 39 superconductors it gave 0.3 to 5.5 times the measured transition temperature, and typically 1.3 times, on 20 its λ was typically 1.5 times the value inferred from experiment, and a few metals that hardly superconduct, or don't, got transitions of up to 12 K."}, "notes": ["Spin–orbit coupling is left out, which may matter with Au."], "caution": "Some of these results are doubtful; see the notes after them.", "values": {"electron_phonon_coupling_lambda": null, "superconducting_temperature_K": null}, "structure": {"cell": {"a": 6.855}, "sites": [["Lu", "4a", 0, 0, 0], ["Ni", "16e", 0.6242, 0.6242, 0.6242], ["Au", "4c", 0.25, 0.25, 0.25]], "relaxed_in": "r²SCAN", "starting_structure": "a calculated one from the Materials Project"}, "ground_state": {"method": "r²SCAN", "program": "dft", "energy_above_hull_meV_per_atom": 4, "magnetic_order": "ferromagnetic"}, "notes_on_the_results": {"notes": ["No value is given. The ground state has moments, which a run in PBEsol didn't keep, and this calculation is of the crystal without them.", "The run's numbers follow all the same. They may be far off.", "The DFT code relaxed the crystal again in r²SCAN, where its volume is 0.5% smaller. Linear response gave its harmonic phonons and their coupling to the electrons, on a mesh that stands for a supercell 12 Å wide. The electrons' smearing of 0.4 eV, with which the phonons were calculated, can hide a weak charge-density wave. For the sums over the Fermi surface, the phonons and their coupling were interpolated onto a much denser mesh.", "Coupling: λ = 0.16, with 0.72 states per eV per atom at r²SCAN's Fermi level. The density of states is averaged over much less than 0.1 eV, and a mean over that range differs from it. The phonons that couple have a logarithmic mean of 18.5 meV and a root mean square of 21.0 meV, so λ⟨ω²⟩ = 71 meV². That product goes inversely as the mass of the atoms that move, so it weighs light atoms most, and compares the strength of scattering only between crystals of like masses. The highest phonon is 40.7 meV.", "Phonons under 18.8 meV give half of λ. By wavevector, the 45% of the zone that couples most strongly gives half. The three lowest of the 18 branches give 11%. By the atoms that move, Lu gives 0.02, Ni gives 0.12 and Au gives 0.02.", "Transition: the isotropic Eliashberg equations give none down to 0.1 K with an assumed repulsion of μ* = 0.13, or even 0.10.", "The coupling makes the electrons 1 + λ = 1.16 times as heavy, and with that their heat capacity over the temperature is γ = 11.76 mJ/(mol K²) per formula unit. The bands alone give a plasma energy of E = 4.2 eV and a Fermi speed of v = 0.36 × 10⁶ m/s, in the mean over directions. With no isotropic transition, no gap, penetration depth or coherence length is given.", "With an eighth of the points on the mesh for the Fermi surface, λ comes out 2% lower. The full mesh's density of states is within 3% of the converged one. The phonons' own mesh wasn't refined. At q = (0.5, 0.5, 0.5) in the reciprocal axes of the cell that is given, where a distortion would double the primitive cell, the phonons are merely interpolated, so an instability there could be missed.", "The remaining notes are on the crystal's structure and ground state.", "DFT often gives a metal weak moments that the real one lacks, so this one's may not be real."]}, "run_times": {"this_property": ["r²SCAN single point, 2 runs (6 atoms): 7 s (5×5×5 k-mesh) and 11 s (10×10×10 k-mesh) on 4 vCPUs (AMD EPYC).", "r²SCAN relaxation (6 atoms, 8×8×8 k-mesh, 5 steps): 14 s on 4 vCPUs (AMD EPYC).", "r²SCAN DFPT electron–phonon coupling with its ground state, Boltzmann resistivity and Eliashberg equations (6 atoms, 432 k-points, 16-point q-mesh, 8,192-point fine k- and q-mesh): 17 min on 16 vCPUs (AMD EPYC).", "Together these used 4.5 vCPU-hours."]}}